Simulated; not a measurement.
{"property": "adsorption energy beyond DFT", "adsorbate": "EtSH", "adsorbate_name": "ethanethiol", "adsorbate_formula": "C2H6S", "surface": "α-cristobalite SiO₂(101) with 4.9 single silanols per nm²", "series": ["Adsorption of H2S and the thiols, RSH, on α-cristobalite SiO₂(101) with 4.9 single silanols per nm², changing the group R", "Adsorption of ethyl compounds, EtX, on α-cristobalite SiO₂(101) with 4.9 single silanols per nm², changing the head group X", "Adsorption of EtSH on hydroxylated crystalline oxides, changing the oxide", "Adsorption of EtSH on hydroxylated SiO₂, changing its form and face", "Adsorption of EtSH on the metals, nitrides and oxides that meet in selective deposition, changing the surface", "Adsorption of EtSH on α-cristobalite SiO₂(101), changing how the surface is ended"], "definition": "The energy of the slab with one adsorbate, less those of the relaxed clean slab and the free adsorbate, so that a negative one means binding. It has no zero-point, thermal or spin–orbit term.", "slab": "The slab was cut from the bulk crystal, with two sheets of tetrahedra. Its lowest layers are held at the bulk's places, and their cut bonds are capped with H. Its top was annealed with the learned potential PET-MAD-S 1.6, and r²SCAN+rVV10 then chose among several forms. Its cell has 64 O, 32 Si and 16 H, and one adsorbate on one side, which is 0.61 per nm².", "structures": "A value beyond DFT is from single points on r²SCAN+rVV10's lattice and structures, and not at its own minimum. The structure with the adsorbate is the lowest found in which it stays whole, from poses that learned potentials proposed. No atom of it is within bonding distance of the surface. It accepts 1 hydrogen bond.", "methods": {"RPA": "Exact exchange and the RPA's correlation on PBEsol's orbitals, with PAW, cutoffs of 570 eV for the orbitals and 200 eV for the response, and the DFT code's own corrections for that cutoff and for the mesh. It takes the whole slab, without spin, in a cell 22 Å high, with the Γ point, and the free adsorbate in a box. rSE adds renormalised single excitations.", "CCSD(T)-corrected": "The slab's value in RPA+rSE, plus CCSD(T)'s less RPA+rSE's on the slab's atoms that lie round the adsorbate, which are cut alike from the clean slab. With H on their 11 cut bonds they make the cluster H16O13Si8. CCSD(T) is MP2, extrapolated from triple- and quadruple-zeta sets with half of the counterpoise correction, plus its difference from MP2 in the smaller set, with frozen cores, frozen natural orbitals and a tolerance of 1 meV. The sets are correlation-consistent, with diffuse functions on O and S. The cluster's RPA is extrapolated like its MP2, and its functionals take the larger set.", "the functionals": "Plane-wave PAW DFT, with a dipole correction and Gaussian smearing of 0.01 eV, extrapolated to none. r²SCAN+rVV10 relaxed the slabs at a cutoff of 570 eV with the Γ point. rev-vdW-DF2, RPBE-D3, HSE06-D3 and ωB97M-V are self-consistent single points on those structures, at 510 eV (570 for ωB97M-V). D3 is the dftd3 library's, with zero damping for RPBE and Becke–Johnson damping for HSE06. The free adsorbate is in a box, at Γ, relaxed from a conformer that the learned potential OrbMol chose. The DFT code's cutoffs are the middle of a smooth edge, and its single points have its search for lower electronic states. The slab's runs have no spin, and that with the adsorbate was tested for a magnetic state."}, "known_errors": {"beyond DFT": "Against 14 measured energies of small molecules on hydroxylated silica, CCSD(T)-corrected erred by 0.43 eV (79%) on average, nearly all by binding too strongly, which missed our marks; r²SCAN+rVV10 erred by 0.51 eV (95%) in the same cases. All but one set a powder against the best site of one patch of glass, which is a hollow or a strained Si. In tests of convergence alone, a finer mesh or a higher response cutoff moved the RPA by 0.01 eV (1%) on average. A larger cluster moved the corrected value by 0.01 eV (1%). It also keeps the difference between RPA+rSE in plane waves and in Gaussians, which was 0.02 eV (2%) on average and 0.09 eV at most.", "the functionals": "Against 14 measured energies of small molecules on hydroxylated silica, r²SCAN+rVV10 failed our check. It missed them by 0.51 eV on average (95% of their mean), mostly binding too strongly, and changes between like cases by 0.30 eV (326%). The other methods' errors in the energies were 83% in rev-vdW-DF2, 78% in RPBE-D3, 101% in HSE06-D3 and 93% in ωB97M-V. All but one of those cases set a powder against the best site of a small patch of glass, which has deep hollows and strained Si. They leave out additions across a Si–O bond, by a rule made after the first results. On quartz, the one crystal, r²SCAN+rVV10's error was 5%. In 76 adsorptions of molecules on silicon and, less often, its oxide and nitride, mostly weak ones, the mean differences from our values corrected to CCSD(T) were 8% (0.05 eV) for r²SCAN+rVV10, 10% for rev-vdW-DF2, 12% for ωB97M-V, 15% for RPBE-D3 and 17% for HSE06-D3. In 70 random cases, two searches that were at least as thorough as this one differed by over 0.05 eV in five (by up to 1.2 eV, or about 50%), and in a sixth only one of them found a minimum with the molecule whole. So a lower structure is missed in a few per cent or more. In 25 cases, 1.3 to 2 times the area moved the energy by 0.02 eV on average (1%), and 0.19 at most. In 27 cases on nine crystalline faces, a slab half as thick again moved it by 0.01 eV on average (1%) and 0.08 at most, but on rutile TiO₂(110) the thickness moved it by up to 0.3 eV (12%)."}, "adsorption_energy_eV": {"CCSD(T)-corrected": -0.55, "RPA+rSE": -0.58, "RPA": -0.47, "r²SCAN+rVV10": -0.62, "rev-vdW-DF2": -0.58, "RPBE-D3": -0.58, "HSE06-D3": -0.67, "ωB97M-V": -0.6}, "agreement": "All the methods agree on the sign.", "by_how_much_each_binds_more_than_that_CCSD(T)_value_percent": {"RPA+rSE": 5, "RPA": -15, "r²SCAN+rVV10": 13, "rev-vdW-DF2": 5, "RPBE-D3": 5, "HSE06-D3": 22, "ωB97M-V": 9}, "parts_of_RPA+rSE_eV": {"without_correlation": 0.19, "RPA_correlation": -0.66, "single_excitations": -0.11}, "the_cluster": {"adsorption_energy_on_it_alone_eV": {"r²SCAN+rVV10": -0.46, "ωB97M-V": -0.43, "Hartree–Fock": 0.13, "MP2": -0.42, "RPA": -0.32, "RPA+rSE": -0.43, "CCSD(T)": -0.4}, "the_slab's_CCSD(T)_value_with_r²SCAN+rVV10_in_place_of_RPA+rSE_eV": -0.56, "whole_counterpoise_correction_of_extrapolated_MP2_eV": 0.012, "largest_T1_diagnostic": 0.012, "structure": {"about": "In Å, with z along the outward normal. The cluster's last 11 H are its caps.", "adsorbate": ["C 0.00 0.00 0.00", "C -1.38 0.35 -0.51", "S -2.71 -0.61 0.31", "H 0.75 0.61 -0.51", "H 0.08 0.18 1.07", "H 0.24 -1.05 -0.19", "H -1.63 1.39 -0.31", "H -1.47 0.21 -1.59", "H -2.28 -1.82 -0.10"], "cluster": ["O -4.32 -3.00 -4.55", "Si -3.53 -1.59 -4.56", "O -4.51 -0.35 -4.21", "Si -2.43 2.53 -3.97", "Si 1.31 -0.67 -3.97", "O -0.96 1.92 -3.70", "O 2.78 -1.27 -3.71", "O 1.41 0.90 -3.59", "Si 4.33 -0.90 -3.48", "Si 0.59 2.29 -3.48", "Si -4.86 -4.09 -3.46", "O -2.34 -1.58 -3.46", "Si -4.76 0.78 -3.07", "Si -1.02 -2.46 -3.13", "O -3.48 1.77 -3.01", "O 0.25 -1.46 -3.03", "O 4.57 -0.24 -2.01", "O 0.83 2.96 -2.01", "O -4.73 -3.50 -1.96", "H 5.47 -0.30 -1.66", "H 1.75 2.95 -1.70", "H -3.84 -3.30 -1.64", "O -5.12 0.14 -1.64", "O -1.31 -3.19 -1.70", "H -4.40 -0.20 -1.05", "H -1.06 -4.12 -1.62", "H -2.92 -1.40 -5.91", "H -2.86 2.32 -5.37", "H -2.31 3.98 -3.63", "H 0.87 -0.86 -5.38", "H 4.79 0.06 -4.51", "H 5.08 -2.18 -3.60", "H 1.06 3.23 -4.52", "H -6.27 -4.46 -3.74", "H -4.07 -5.34 -3.62", "H -5.97 1.54 -3.44", "H -0.83 -3.48 -4.19"]}}, "run_times": ["r²SCAN+rVV10 and ωB97M-V on capped clusters or the free adsorbate, in a quadruple-zeta basis, in the DFT code (46 atoms): 11 s on one H200.", "r²SCAN+rVV10 and ωB97M-V on capped clusters or the free adsorbate, in a quadruple-zeta basis, in the DFT code (9 atoms): 4 s on 16 vCPUs (AMD EPYC).", "MP2 on capped clusters or the adsorbate, in triple- and quadruple-zeta bases, in the DFT code (46 atoms): 178 s on one H200.", "MP2 on capped clusters or the adsorbate, in triple- and quadruple-zeta bases, in the DFT code (9 atoms): 4 s on 16 vCPUs (AMD EPYC).", "the RPA on PBEsol's orbitals, for capped clusters or the adsorbate, in triple- and quadruple-zeta bases, in the DFT code (46 atoms): 148 s on one H200.", "the RPA on PBEsol's orbitals, for capped clusters or the adsorbate, in triple- and quadruple-zeta bases, in the DFT code (9 atoms): 6 s on 16 vCPUs (AMD EPYC).", "CCSD(T) on capped clusters or the free adsorbate, in a triple-zeta basis, in the DFT code (46 atoms): 44 s on one H200.", "CCSD(T) on capped clusters or the free adsorbate, in a triple-zeta basis, in the DFT code (9 atoms): 5 s on 16 vCPUs (AMD EPYC).", "the RPA on PBEsol's orbitals, in the DFT code, 2 runs (112 to 121 atoms): 81 to 83 s each on one H200.", "the RPA on PBEsol's orbitals, for the free adsorbate, in the DFT code (9 atoms): 20 s on one H200."]}